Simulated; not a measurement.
{"formula": "Y4PtTeSe2", "space_group": "P2/m", "property": "optical response and colour of a metal", "method": {"name": "r²SCAN+rVV10", "program": "dft", "known_error": "In our tests on 21 metals, its reflectance near 633 nm missed the measured one by 4 percentage points in the median, but by 19 to 28 in copper, TiN and AuAl₂, and in an earlier test by 38 in VN."}, "notes": ["The spectrum is that of independent particles, without local fields or spin–orbit coupling. The free electrons' damping isn't calculated, but taken as 0.1 eV. The transitions between bands are smeared by 0.1 eV, and their lifetimes, which would smooth peaks and dips, are left out.", "A reflectance is a flat surface's at normal incidence, and the colour is that of its mirror reflection in daylight. They and ε are means over polarisations. The film is free-standing and has that mean ε, and the sunlight is AM1.5G. The sphere is far smaller than the wavelength, and a value for a range is a mean over photon energy. The dip is the lowest clear local minimum from 390 to 750 nm, and its place is only rough.", "The lowest plasmon is taken as the first energy at which ε₁ rises through zero with an ε₂ under 2, or under 5 if that zero is sharp. The strongest peak of energy loss can lie far higher. Over 8 eV ε₁ often grazes zero, so the plasmon can be many eV wide, and another zero could have counted. Its energy hasn't been tested against measurement."], "values": {"unscreened_plasma_energy_of_free_electrons_eV": 2.77, "least_unscreened_plasma_energy_over_polarisations_eV": 2.4, "polarisation_of_plasmon_and_onset": "in the direction in which the crystal conducts best", "lowest_plasmon_eV": 15.33, "interband_onset_eV": null, "reflectance_percent": {"450 nm": 24, "550 nm": 26, "633 nm": 27, "650 nm": 28}, "permittivity_at_633_nm": {"ε1": 3.3, "ε2": 5.3}, "dip_in_reflectance": {"wavelength_nm": 430, "reflectance_percent": 24}, "interband_ε2": {"0.5 eV": 42, "0.75 eV": 28, "1 eV": 14, "1.25 eV": 8.2, "1.5 eV": 5.0, "2 eV": 5.2, "3 eV": 4.9, "5 eV": 8.8}, "colour_CIELAB": {"L*": 58, "a*": -1, "b*": 2, "C*": 2}, "sunlight_absorbed_by_an_opaque_piece_percent": 59, "daylight_through_a_10_nm_film_percent": 57, "width_of_hyperbolic_range_eV": 0.0, "absorption_of_a_small_sphere_in_water_um2_per_um3": {"400 to 700 nm": 16, "700 to 1350 nm": 15}, "mean_interband_ε2_from_800_to_2500_nm": 18}, "structure": {"cell": {"a": 7.259, "b": 4.069, "c": 7.291, "beta": 108.88}, "sites": [["Y", "2m", 0.2571, 0, 0.7707], ["Y", "2n", 0.2348, 0.5, 0.2233], ["Pt", "1a", 0, 0, 0], ["Te", "1f", 0, 0.5, 0.5], ["Se", "1e", 0.5, 0.5, 0], ["Se", "1g", 0.5, 0, 0.5]], "relaxed_in": "r²SCAN+rVV10", "starting_structure": "a calculated one from the Alexandria database"}, "ground_state": {"method": "r²SCAN+rVV10", "program": "dft", "energy_above_hull_meV_per_atom": 68, "magnetic_order": "none"}, "notes_on_the_results": {"notes": ["The free electrons' plasma energy is 2.77 eV (3.1 at 48° from c, 2.7 along b and 2.4 at 29° from a). The plasmon is given for light polarised in the direction in which the crystal conducts best. That polarisation's ε₁ first rises through zero at 1.52 eV, but with an ε₂ of 4.1 that is too damped to count as a plasmon. With such a loss a zero counts only if its width is under a fifth of its energy, and this one's width is 0.43 eV. The lowest zero that is sharp, or has little loss, is the plasmon at 15.33 eV.", "Up to 8 eV, the mean ε₂ of the transitions between bands has a local peak of 9.3 at 5.3 eV. For light polarised in the direction in which the crystal conducts best, the ε₂ of the transitions between bands is already over 1 at 0.3 eV, the lowest energy that is looked at, so no onset is given. A clear window, in which it stays under 1 just above the plasmon, is looked for only where the plasmon lies under 5 eV.", "Between 0.5 and 5 eV, a small sphere of it in water absorbs with its most prominent peak at 1.42 eV, where its cross-section for each volume is 21 μm² per μm³ and ε is −2.2 + 4.2i for the polarisation that absorbs most. By 5 eV that cross-section has risen further, to 34. The sphere's plasmon needs ε₁ near −3.5 and a small ε₂.", "From 1.33 eV to 1.92 eV, ε₁ is negative for one polarisation and positive for another, and that is the widest of several such stretches. But to count as hyperbolic it has to be larger in size than ε₂ in both, and no such range is 0.05 eV wide. Within that stretch it comes nearest at 1.55 eV, where ε is −4.5 + 6.3i along b and 3.4 + 4.9i at 15° from a."]}, "run_times": {"this_property": ["r²SCAN+rVV10 single point with independent-particle optics (8 atoms, 300 k-points, 150-point k-mesh for the optics, 138 bands, k·p interpolation between the k-points): 34 s on 16 vCPUs (AMD EPYC)."]}}